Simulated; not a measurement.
{"formula": "Ba2MgRh", "space_group": "R3m", "property": "magnetic moments under pressure", "method": {"name": "r²SCAN+rVV10, from cells of slightly less and more volume with the shape and atoms relaxed, at 0 K", "program": "dft", "known_error": "In our tests of r²SCAN on three strongly magnetic metals, the net moment's fall with pressure was within 12% of the measured one in two of them, but three times too small in YFe₂, and in 29 crystals whose d ln m/d ln V was 1 or more, another meta-GGA found no magnetic order in half, and typically differed by a factor of two in the rest."}, "notes": ["Its molecules, chains or layers are only weakly bound to one another, so the modulus, and any slope per GPa, is rough.", "The remaining notes are on the crystal's structure and ground state.", "r²SCAN+rVV10 can give a metal moments that are too large, or that the real one lacks, and can choose the wrong order."], "caution": "Some of these results are doubtful; see the notes after them.", "values": {"log_moment_slope_with_log_volume": -1.83, "hydrostatic_bulk_modulus_GPa": 14.2}, "structure": {"cell": {"a": 4.582, "c": 25.166}, "sites": [["Ba", "3a", 0, 0, 0], ["Ba", "3a", 0, 0, 0.1723], ["Mg", "3a", 0, 0, 0.4196], ["Rh", "3a", 0, 0, 0.7534]], "relaxed_in": "r²SCAN+rVV10", "starting_structure": "a calculated one from the Alexandria database"}, "ground_state": {"method": "r²SCAN+rVV10", "program": "dft", "energy_above_hull_meV_per_atom": 88, "magnetic_order": "ferromagnetic", "kind_of_order_is_decided_in_this_method": false}, "notes_on_the_results": {"notes": ["With 2% less and more volume (steps of 0.02 in ln V), and the shape and atoms relaxed, in the same magnetic order, the pressure changes by +0.29 and −0.27 GPa, which is a bulk modulus of 14.2 GPa. Each 1% of volume changes a by 0.17% and c by 0.65%.", "The integral of the spin density's size, which is 0.19 μB per atom, changes by +2.97% when squeezed and by −4.37% when stretched, so d ln m/d ln V is −1.83. The net moment changes by +0.012 and −0.021 μB per formula unit.", "Its elastic constants didn't settle whether the structure is mechanically stable, and these results are for it with its symmetry kept.", "The remaining notes are on the crystal's structure and ground state.", "The magnetic order is undecided, since no order with opposed spins was tried."]}, "run_times": {"this_property": ["r²SCAN+rVV10 relaxation in a fixed cell, 5 runs (4 atoms, 1,728 k-points, spin-polarised): from 22 s (1 step) to 61 s (3 steps) on 16 vCPUs (AMD EPYC), summing to 3.6 min."]}}